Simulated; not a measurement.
{"formula": "CsCa(NO2)3", "space_group": "R3", "property": "orbital make-up of the electronic states", "method": {"name": "r²SCAN, with Löwdin's projections of the states", "program": "our DFT code", "known_error": "In our tests on 61 crystals, our DFT code and VASP agreed within 0.05 eV on a centre and 1 point on a share nine times in ten, but another choice of orbitals often changes a share by 10 to 60% of itself, and typically moves a centre by 0.1 eV, or by 0.3 for an early metal's d and 0.7 for a metal's p."}, "notes": ["Our DFT code projects the states on free atoms' orbitals, made orthogonal by Löwdin's method, and our own script averages over energy, so counts and shares are approximate.", "A shell's centre is the mean energy of the middle 80% of its filled states, over all its element's atoms, and its marks are the means around their 10% and 90% points. Its count includes its share of the bonds, so a formally empty shell has one too.", "What a shell has below the lowest energy that is counted, as in the 2s bands of N, O and F, is left out, so its count can be short.", "Energies are from the valence-band top, and states are counted down to −12 eV, or −17 for Cs 5p. A shell may have gaps between its marks, so its centre is a mean and needn't be a level. Weight in a distant band can pull a mark far out, and the centre too.", "The shares of the highest filled and the lowest empty state are means over any states that are degenerate with them. Those within 0.3 eV can differ, since a flatter band nearby can outweigh that state.", "The rest of the states lies in shells that aren't named, such as most elements' outer s, or in no orbital, as between the atoms. Most metals' empty p shells aren't projected on, so their neighbours' counts and shares take in part of that weight.", "The empty d shell of Ca is projected on for the shares, and not for the counts.", "The empty d shell of Cs isn't projected on, so the other atoms' shares take in part of that weight.", "The d shell of Ca is wide enough to take in part of the neighbours' states, so its weight in the filled states can be too high.", "These states are calculated without spin–orbit coupling, which would split Cs 5p.", "The remaining notes are on the crystal's structure and ground state.", "The gap in r²SCAN is typically 20 to 30% too narrow, by our tests."], "values": {"filled_shells": {"Cs 5p": {"electrons_per_atom": 6.0, "centre_eV": -6.15, "lower_mark_eV": -7.2, "upper_mark_eV": -5.7}, "N 2p": {"electrons_per_atom": 2.6, "centre_eV": -5.98, "lower_mark_eV": -7.4, "upper_mark_eV": -1.0}, "O 2p": {"electrons_per_atom": 4.5, "centre_eV": -3.61, "lower_mark_eV": -8.2, "upper_mark_eV": -0.6}}, "shares_within_0.3_eV_of_the_valence_band_top_percent": {"O 2p": 62, "N 2p": 20, "Ca 3d": 5, "the rest": 13}, "shares_within_0.3_eV_of_the_conduction_band_bottom_percent": {"N 2p": 48, "O 2p": 45, "Ca 3d": 3, "the rest": 3}, "shares_of_the_highest_filled_state_percent": {"O 2p": 62, "N 2p": 21, "Ca 3d": 4, "the rest": 13}, "shares_of_the_lowest_empty_state_percent": {"N 2p": 47, "O 2p": 43, "Ca 3d": 6, "the rest": 4}}, "structure": {"cell": {"a": 7.803, "c": 9.616}, "sites": [["Cs", "3a", 0, 0, 0], ["Ca", "3a", 0, 0, 0.4661], ["N", "9b", 0.1744, 0.7939, 0.3122], ["O", "9b", 0.0088, 0.7756, 0.2835], ["O", "9b", 0.104, 0.3608, 0.4178]], "relaxed_in": "r²SCAN", "starting_structure": "a calculated one from the Materials Project"}, "ground_state": {"method": "r²SCAN", "program": "our DFT code", "energy_above_hull_meV_per_atom": 108, "magnetic_order": "none"}, "notes_on_the_results": {"notes": ["The highest energy at which Cs 5p holds most of the states is −5.62 eV, and the next band begins 3.10 eV above that."]}, "run_times": {"this_property": ["Our DFT code, r²SCAN single point with density of states, 2 runs (11 atoms, 5×5×5 k-mesh, 10×10×10 k-mesh for the density of states): 16 to 17 s each on 16 vCPUs (AMD EPYC).", "Of these, the runs added for the analysis of the shells (methods run: r²SCAN) used 4.5 vCPU-minutes.", "Of these, the runs added for the analysis of the band edges (methods run: r²SCAN) used 4.3 vCPU-minutes.", "A calculation may also rest on runs that weren't added for it."]}}